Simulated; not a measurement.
{"formula": "Rb3Sb2Br9", "space_group": "P-3m1", "property": "relaxed structure and ground state", "method": {"name": "MS2", "program": "VASP 6.6.1", "in_general": "The crystal is relaxed with density functional theory in VASP, a plane-wave PAW code, using MS2, a meta-GGA functional, with spin. DFT starts from a learned potential's guess (PET-MAD or PET-OMat) where that lies near the starting structure, and from the starting structure too where the guess goes far. A few collinear magnetic orders are tried wherever a moment survives, and the relaxation keeps the starting symmetry unless such an order lowers it. All this is at 0 K, for perfectly ordered crystals, without zero-point energy, spin–orbit coupling, a Hubbard U or long-range dispersion forces. VASP gives the energies, forces and stresses, and our own optimiser moves the atoms and the cell, with the stress corrected for the finite cutoff. In our tests, runs on one structure settled in states up to 0.17 eV per atom apart, and volumes were up to 8% too small."}, "values": {"volume_Å3_per_atom": 37.18, "density_g_per_cm3": 3.89, "formation_energy_eV_per_atom": -1.183, "band_gap_eV": 1.99, "least_direct_gap_eV": 2.0, "magnetic_order": "none"}, "structure": {"cell": {"a": 7.862, "c": 9.723}, "sites": [["Rb", "1a", 0, 0, 0], ["Rb", "2d", "1/3", "2/3", 0.3406], ["Sb", "2d", "1/3", "2/3", 0.8123], ["Br", "3e", 0.5, 0, 0], ["Br", "6i", 0.1691, 0.8309, 0.6615]], "relaxed_in": "MS2", "starting_structure": "a calculated one from the Materials Project", "before_relaxation": {"space_group": "P-3m1", "cell": {"a": 7.853, "c": 9.705}, "sites": [["Rb", "1a", 0, 0, 0], ["Rb", "2d", "1/3", "2/3", 0.3326], ["Sb", "2d", "1/3", "2/3", 0.8093], ["Br", "3e", 0.5, 0, 0], ["Br", "6i", 0.1687, 0.8313, 0.6597]]}}, "notes_on_the_results": {"notes": ["Relaxed Rb₃Sb₂Br₉: space group P-3m1, 14 atoms in the primitive cell, 37.18 Å³ per atom, 3.89 g/cm³", "Neighbours: Rb1 has 12 Br (6 at 3.93 and 6 at 4.02 Å) [RbBr₁₂ cuboctahedron]. Rb2 has 12 Br (3 at 3.84, 6 at 3.93 and 3 at 4.01 Å) [RbBr₁₂ cuboctahedron]. Sb has 6 Br (3 at 2.67 and 3 at 2.91 Å) [SbBr₆ octahedron, angles 85 to 93°]. Br1 has 2 Sb at 2.91 Å (180° apart) and 4 Rb (2 at 3.93 and 2 at 4.01 Å). Br2 has 1 Sb at 2.67 Å and 4 Rb (1 at 3.84, 2 at 3.93 and 1 at 4.02 Å).", "Formation energy: −1.183 eV per atom, from bcc Rb (space group Im-3m), rhombohedral Sb (space group R-3m) and solid Br₂ (space group Cmce).", "Magnetism: no moments survive from a start with parallel spins.", "Band gap (MS2): 1.99 eV, indirect, from Γ to a point near k = (0, 0.21, 0.37). The least direct gap is 2.00 eV, at Γ. Here k is in the reciprocal axes of the conventional cell."]}, "run_times": {"this_calculation": ["VASP, MS2 single point (14 atoms, 18 k-points, spin-polarised, light settings): 44 min on 4 vCPUs (AMD EPYC).", "The learned potential PET-OMat, finite-difference Hessian to precondition DFT's relaxation, 2 runs (14 atoms): 10 to 11 s each on 4 vCPUs (AMD EPYC).", "VASP, MS2 relaxation, 2 runs (14 atoms): 4.2 min (36 k-points, 3 steps) and 5.5 min (18 k-points, 5 steps) on 16 vCPUs (Intel Xeon).", "VASP, MS2 single point with band energies (14 atoms, 18 k-points, bands at 77 k-points): 8.8 min on 16 vCPUs (Intel Xeon).", "Together these used 7.9 vCPU-hours."]}}